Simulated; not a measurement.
{"formula": "Cd2Ru2O7", "space_group": "Fd-3m", "property": "orbital make-up of the electronic states", "method": {"name": "r²SCAN, with Löwdin's projections of the states", "program": "our DFT code", "known_error": "In our tests on 61 crystals, our DFT code and VASP agreed within 0.05 eV on a centre and 1 point on a share nine times in ten, but another choice of orbitals often changes a share by 10 to 60% of itself, and typically moves a centre by 0.1 eV, or by 0.3 for an early metal's d and 0.7 for a metal's p."}, "notes": ["Our DFT code projects the states on free atoms' orbitals, made orthogonal by Löwdin's method, and our own script averages over energy, so counts and shares are approximate.", "A shell's centre is the mean energy of the middle 80% of its filled states, over all its element's atoms, and its marks are the means around their 10% and 90% points. Its count includes its share of the bonds, so a formally empty shell has one too.", "What a shell has below the lowest energy that is counted, as in the 2s bands of N, O and F, is left out, so its count can be short.", "In our tests against measurement (in arXiv:1505.05245 and arXiv:2007.11150), r²SCAN put the d states of Zn and Cd 1.6 to 3.2 eV too high.", "Energies are from the valence-band top, and states are counted down to −12 eV, or −17 for Cd 4d. A shell may have gaps between its marks, so its centre is a mean and needn't be a level. Weight in a distant band can pull a mark far out, and the centre too.", "The shares of the highest filled and the lowest empty state are means over any states that are degenerate with them. Those within 0.3 eV can differ, since a flatter band nearby can outweigh that state.", "The rest of the states lies in shells that aren't named, such as most elements' outer s, or in no orbital, as between the atoms. Most metals' empty p shells aren't projected on, so their neighbours' counts and shares take in part of that weight.", "The remaining notes are on the crystal's structure and ground state.", "r²SCAN can choose the wrong magnetic order, or give one to a crystal that really has none."], "caution": "The crystal's structure or ground state is in some doubt; see the notes after the results.", "values": {"filled_shells": {"Cd 4d": {"electrons_per_atom": 9.9, "centre_eV": -6.83, "lower_mark_eV": -7.4, "upper_mark_eV": -5.4}, "Ru 4d": {"electrons_per_atom": 5.5, "centre_eV": -4.38, "lower_mark_eV": -7.4, "upper_mark_eV": -0.6}, "O 2p": {"electrons_per_atom": 4.9, "centre_eV": -3.4, "lower_mark_eV": -6.9, "upper_mark_eV": -1.0}}, "shares_within_0.3_eV_of_the_valence_band_top_percent": {"O 2p": 62, "Ru 4d": 32, "Cd 4d": 3, "the rest": 3}, "shares_within_0.3_eV_of_the_conduction_band_bottom_percent": {"Ru 4d": 65, "O 2p": 29, "the rest": 6}, "shares_of_the_highest_filled_state_percent": {"O 2p": 67, "Ru 4d": 30, "Cd 4d": 1, "the rest": 2}, "shares_of_the_lowest_empty_state_percent": {"Ru 4d": 70, "O 2p": 24, "the rest": 6}}, "structure": {"origin_choice": 2, "cell": {"a": 10.135}, "sites": [["Cd", "16c", 0, 0, 0], ["Ru", "16d", 0.5, 0.5, 0.5], ["O", "8a", 0.125, 0.125, 0.125], ["O", "48f", 0.4301, 0.125, 0.125]], "relaxed_in": "r²SCAN", "starting_structure": "a calculated one from the Materials Project"}, "ground_state": {"method": "r²SCAN", "program": "our DFT code", "energy_above_hull_meV_per_atom": 0, "magnetic_order": "antiferromagnetic"}, "notes_on_the_results": {"notes": ["The remaining notes are on the crystal's structure and ground state.", "In its magnetic order, a distortion shifts atoms by up to 0.06 Å, which is averaged out in the structure that is given.", "Without a U, the gap in r²SCAN of a compound with moments on an open d shell can be several times too narrow.", "The ground state leaves out spin–orbit coupling, which is strong on Ru, and can change or remove the moments, and with them the order and any gap."]}, "run_times": {"this_property": ["Our DFT code, r²SCAN single point with density of states (44 atoms, 48 k-points, 384-point k-mesh for the density of states, spin-polarised): 4.7 min on 16 vCPUs (AMD EPYC)."]}}